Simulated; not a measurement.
{"formula": "Pd4Pt3Ag2", "space_group": "C2/m", "property": "magnetic ground state among collinear orders", "method": {"name": "r²SCAN", "program": "dft", "known_error": "On metals with no moment on V to Ni or in an f shell in our tests, it told rightly whether a magnet has a net moment or is an antiferromagnet in 4 of 7, gave moments to 7 of 18 that have no magnetic order, and made weak magnets' moments several times too large. Its competing phases and elements may have used any of our builds. Put on one zero, their energies agreed within 0.13 meV per atom in nine of ten, but about one magnetic run in fifty ended in another state."}, "notes": ["The moments are spins alone, and a site's is that within a sphere whose radius is about 0.4 of its atom's shortest bond.", "A label such as Pd1 counts that element's sites, in the structure's order.", "The values with spin–orbit coupling rest on a further run, with no atom moved and the spins started along c. All the others leave it out."], "caution": "Some of these results are doubtful; see the notes after them.", "structure": {"cell": {"a": 14.527, "b": 2.754, "c": 7.727, "beta": 115.52}, "sites": [["Pd", "4i", 0.1854, 0, 0.3317], ["Pd", "4i", 0.4817, 0, 0.6723], ["Pt", "2a", 0, 0, 0], ["Pt", "4i", 0.1463, 0, 0.6573], ["Ag", "4i", 0.3328, 0, 0.0013]], "relaxed_in": "r²SCAN", "starting_structure": "a calculated one from the Alexandria database"}, "values": {"magnetic_order": "ferromagnetic", "kind_of_order_is_decided_in_this_method": false, "net_moment_μB_per_formula_unit": 0.92, "magnetisation_T": 0.077, "site_moments_μB": {"Pd1": 0.13, "Pd2": 0.15, "Pt1": 0.15, "Pt2": 0.12}, "spin_polarisation_at_fermi_level_percent": -10, "with_spin_orbit": {"sizes_of_spin_moments_μB": {"Pd": 0.0}, "net_spin_moment_μB_per_formula_unit": 0.0}, "without_it_on_the_same_k_points": {"sizes_of_spin_moments_μB": {"Pd": 0.14}, "net_spin_moment_μB_per_formula_unit": 0.95}, "list_of_orders": [{"order": "parallel spins", "energy_meV_per_magnetic_atom": -0.3}, {"order": "no moments", "energy_meV_per_magnetic_atom": 0}]}, "ground_state": {"method": "r²SCAN", "program": "dft", "energy_above_hull_meV_per_atom": 68}, "notes_on_the_results": {"notes": ["By their coarse meshes of k-points, the list's energies can be several meV off.", "The polarisation is averaged over about 0.1 eV, and is negative since it favours the minority spin.", "The magnetic order is undecided, since the lowest states are too close to rank with confidence. One of them has no moments, and the values are for another. DFT often gives a metal weak moments that the real one lacks, so this one's may not be real.", "This is the lowest state found from 11 collinear starts. The list's distances and energies, per Pd or Pt atom, are from rougher runs with fewer k-points, on the structure relaxed from parallel spins. With the full k-points, and relaxed only where that promised a gain, the best other state lies 0.3 meV per Pd or Pt atom higher.", "Its states at the Fermi level have no value with spin–orbit coupling, since the ground state and the further runs with it and without it don't all have the same net moment, which may or may not be the coupling's doing.", "The moments vanish in a run with spin–orbit coupling, so the magnetic order that is given may exist only without it."]}}